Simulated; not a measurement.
{"formula": "Mn3Fe3Si2", "space_group": "R3m", "property": "magnetic ground state among collinear orders", "method": {"name": "r²SCAN", "program": "dft", "known_error": "On metals of V to Ni other than oxides and halides in our tests, it told rightly whether a magnet has a net moment or is an antiferromagnet in 82 of 96, made strong magnets' net moments 14% too large on average, and gave moments to 13 of 22 that have no magnetic order. Its competing phases and elements may have used one too. Put on one zero, their energies agreed within 0.13 meV per atom in nine of ten, but about one magnetic run in fifty ended in another state."}, "notes": ["The moments are spins alone, and a site's is that within a sphere whose radius is about 0.4 of its atom's shortest bond.", "A label such as Mn1 counts that element's sites, in the structure's order.", "r²SCAN puts the magnetic metals Cr, Fe and Co too low in energy beside many of their compounds, so one that has been made can seem unstable, most of all where that element is among its competing phases.", "r²SCAN can give a metal moments that are too large, or that the real one lacks, and can choose the wrong order.", "r²SCAN's large moments on Mn made several metals' volumes over 5% too large in our tests."], "caution": "Some of these results are doubtful; see the notes after them.", "structure": {"cell": {"a": 4.06, "c": 20.027}, "sites": [["Mn", "3a", 0, 0, 0], ["Mn", "3a", 0, 0, 0.2507], ["Mn", "3a", 0, 0, 0.5034], ["Fe", "3a", 0, 0, 0.1233], ["Fe", "3a", 0, 0, 0.6299], ["Fe", "3a", 0, 0, 0.7539], ["Si", "3a", 0, 0, 0.3774], ["Si", "3a", 0, 0, 0.8768]], "relaxed_in": "r²SCAN", "starting_structure": "a calculated one from the Materials Project"}, "values": {"magnetic_order": "antiferromagnetic", "kind_of_order_is_decided_in_this_method": false, "net_moment_μB_per_formula_unit": 0.0, "site_moments_μB": {"Mn1": [2.95, -2.95], "Mn2": [2.88, -2.88], "Mn3": [3.01, -3.01], "Fe1": [2.57, -2.57], "Fe2": [2.42, -2.42], "Fe3": [2.56, -2.56], "Si1": [0.08, -0.08]}, "list_of_orders": [{"order": "parallel spins", "energy_meV_per_magnetic_atom": 0}, {"order": "the ground state's order (spins opposed in none of the Fe2–Fe3 pairs at 2.45 Å, none of the Fe2–Mn1 pairs at 2.48 Å, none of the Fe1–Mn3 pairs at 2.52 Å, none of the Fe2–Mn2 pairs at 2.52 Å and all of the Fe1–Mn2 pairs at 2.52 Å)", "energy_meV_per_magnetic_atom": 1.0}, {"order": "spins opposed in all of the Fe2–Fe3 pairs at 2.45 Å, none of the Fe2–Mn1 pairs at 2.48 Å, none of the Fe1–Mn3 pairs at 2.52 Å, none of the Fe2–Mn2 pairs at 2.52 Å and none of the Fe1–Mn2 pairs at 2.52 Å", "energy_meV_per_magnetic_atom": 21}, {"order": "Fe opposed to Mn (spins opposed in none of the Fe2–Fe3 pairs at 2.45 Å, all of the Fe2–Mn1 pairs at 2.48 Å, all of the Fe1–Mn3 pairs at 2.52 Å, all of the Fe2–Mn2 pairs at 2.52 Å and all of the Fe1–Mn2 pairs at 2.52 Å)", "energy_meV_per_magnetic_atom": 183}]}, "ground_state": {"method": "r²SCAN", "program": "dft", "energy_above_hull_meV_per_atom": 73}, "notes_on_the_results": {"notes": ["By their coarse meshes of k-points, the list's energies can be several meV off.", "The magnetic order is undecided, since the lowest states are too close to rank with confidence. One of them has a net moment of 16.5 μB per formula unit, and the values are for another. Spins are parallel out to 2.52 Å, and opposed in all of the Fe2–Mn3 pairs at 2.53 Å and in all of the Fe1–Mn2 pairs at 2.55 Å.", "This is the lowest state found from 47 collinear starts. The list's distances and energies, per Mn or Fe atom, are from rougher runs with fewer k-points, on the structure relaxed from parallel spins. With the two compared states relaxed and with the full k-points, this state lies 2.4 meV per Mn or Fe atom below parallel spins. The list leaves out further states, from +30 up."]}}